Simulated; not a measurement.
{"formula": "SrCa2RhO5", "space_group": "Immm", "property": "effective masses", "method": {"name": "r²SCAN without spin–orbit coupling or phonons, as the bare bands' conductivity masses, averaged over each edge's carriers at 300 K", "program": "The DFT code and BoltzTraP2 26.3.1", "known_error": "We have no test on magnets or on bands as narrow as its holes', whose masses depend strongly on the functional, and whose real carriers often hop as small polarons."}, "notes": ["A carrier's mass is the harmonic mean over directions.", "The distance to the next band is the least at one k-point, among the states within 0.1 eV of the edge.", "The masses are averaged over magnetic domains.", "The moments are held in their order, which a real crystal may have lost at 300 K. Another order, even of nearly the same energy, can halve or double a heavy mass.", "Values are capped at 50 mₑ. A heavier mass is only rough, and the interpolation's noise can make it far too light.", "The magnetic cell is 4 times as large as the crystal's primitive cell. That folds the bands, so the next band can be the same one, brought from another wavevector.", "The remaining notes are on the crystal's structure and ground state.", "r²SCAN can choose the wrong magnetic order, or give one to a crystal that really has none."], "caution": "Some of these results are doubtful; see the notes after them.", "values": {"electron_mass_mₑ": 2.8, "electron_masses_by_direction_mₑ": {"along a": 0.97, "along b": 46, "along c": "over 50"}, "electron_density_of_states_mass_mₑ": 6.6, "effective_density_of_conduction_states_at_300_K_per_cm3": 4.3e+20, "distance_to_the_next_conduction_band_of_its_spin_eV": 0.06, "hole_mass_mₑ": 7.5, "hole_masses_by_direction_mₑ": {"along b": 4.8, "along a": 5.6, "along c": "over 50"}, "hole_density_of_states_mass_mₑ": 11, "effective_density_of_valence_states_at_300_K_per_cm3": 9.7e+20, "distance_to_the_next_valence_band_of_its_spin_eV": 0.01}, "structure": {"cell": {"a": 3.717, "b": 5.712, "c": 11.269}, "sites": [["Sr", "2a", 0, 0, 0], ["Ca", "4j", 0.5, 0, 0.2865], ["Rh", "2c", 0.5, 0.5, 0], ["O", "2d", 0.5, 0, 0.5], ["O", "8l", 0, 0.2428, 0.3678]], "relaxed_in": "r²SCAN", "starting_structure": "a calculated one from the Alexandria database"}, "ground_state": {"method": "r²SCAN", "program": "dft", "energy_above_hull_meV_per_atom": 39, "magnetic_order": "antiferromagnetic"}, "notes_on_the_results": {"notes": ["Electrons: 0.97 mₑ along a, 46.1 along b and 58 along c, with a harmonic mean of 2.81. Their density-of-states mass, with all bands and valleys, is 6.62 mₑ. At the edge's own wavevector, the next band of its spin lies 0.10 eV higher. Among the states within 0.1 eV of the edge, that vertical distance falls to about 0.06 eV.", "Holes: 4.82 mₑ along b, 5.61 along a and 67 along c, with a harmonic mean of 7.49. Their density-of-states mass, with all bands and valleys, is 11.4 mₑ. At the edge's own wavevector, the next band of its spin lies 0.17 eV lower. Among the states within 0.1 eV of the edge, that vertical distance falls to about 0.01 eV.", "The gap of these bands, 0.32 eV, is well under HSE06's, 1.03, but HSE06 can overstate the gaps of such compounds, so either may be the nearer.", "The real crystal may be a metal, without these band edges.", "The remaining notes are on the crystal's structure and ground state.", "In its magnetic order, a distortion shifts atoms by up to 0.03 Å, which is averaged out in the structure that is given.", "Without a U, the gap in r²SCAN of a compound with moments on an open d shell can be several times too narrow.", "The ground state leaves out spin–orbit coupling, which is strong on Rh, and can change or remove the moments, and with them the order and any gap."]}, "run_times": {"this_property": ["r²SCAN single point with band energies, 6 runs (36 atoms, 144 k-points, spin-polarised): from 50 s (bands at 39 k-points) to 3.7 min (bands at 320 k-points) on 16 vCPUs (AMD EPYC), summing to 15 min.", "BoltzTraP2, band interpolation and Boltzmann transport (36 atoms, 16 bands, 532 irreducible k-points): 9 s on 4 vCPUs (AMD EPYC).", "Together these used 4.0 vCPU-hours."]}}